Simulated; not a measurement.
{"formula": "CeBiNSe2", "space_group": "P4/nmm", "property": "Bader charges", "method": {"name": "r²SCAN+rVV10, with Bader's analysis of the density", "program": "our DFT code", "known_error": "In our tests on over 100 crystals, our DFT code's and VASP's mean charges of an element differed by 0.01 e in the median, and by about 0.3 e at most, in perchlorates, where our DFT code's match a calculation with all the electrons."}, "notes": ["Sites are numbered by element in the order of the structure's list, and are given only where an element's atoms differ by 0.05 e or more.", "A Bader charge is not an oxidation state: in a salt it's usually smaller, and in an alloy it also counts how the atoms share the space.", "Our own script averages the atoms' charges, and gives any maximum of the density on a bond between two like atoms of a non-metal or metalloid to those atoms.", "The values leave out spin–orbit coupling.", "The remaining notes are on the crystal's structure and ground state.", "The ground state's two gaps alone don't show whether spin–orbit coupling has inverted the bands.", "Without spin–orbit coupling, the gap in r²SCAN+rVV10 of a compound of Pb, Bi or Po can be far wider than the real one, as it is in PbTe and Bi₂Te₃.", "With spin–orbit coupling a gap in r²SCAN+rVV10 is usually too narrow, unless the bands are inverted, so it needn't be nearer the real one than the gap without."], "values": {"mean_charges_e": {"Ce": 2.04, "Bi": 1.1, "N": -1.4, "Se": -0.87}, "charges_of_unlike_sites_e": {"Se1": -0.81, "Se2": -0.93}, "mean_basin_volumes_Å3": {"Ce": 18.2, "Bi": 24.1, "N": 12.6, "Se": 32.2}}, "structure": {"origin_choice": 2, "cell": {"a": 4.035, "c": 14.668}, "sites": [["Ce", "2c", 0.25, 0.25, 0.0755], ["Bi", "2c", 0.25, 0.25, 0.6372], ["N", "2a", 0.75, 0.25, 0], ["Se", "2c", 0.25, 0.25, 0.4002], ["Se", "2c", 0.25, 0.25, 0.8176]], "relaxed_in": "r²SCAN+rVV10", "starting_structure": "a calculated one, made by putting other elements into a structure from the Materials Project or the Crystallography Open Database and relaxing it with the learned potential PET-OMat"}, "ground_state": {"method": "r²SCAN+rVV10", "program": "our DFT code", "energy_above_hull_meV_per_atom": 30, "magnetic_order": "none"}, "run_times": {"this_property": ["Our DFT code, r²SCAN+rVV10 single point with Bader charges (10 atoms, 243 k-points): 75 s on 4 vCPUs (Intel Xeon)."]}}